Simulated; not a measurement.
{"formula": "BaCoS2", "space_group": "P2_1/m", "property": "altermagnetism and spin splitting", "method": {"name": "r²SCAN", "program": "dft", "known_error": "Its classing of a given order agreed with a second analysis for all 137 antiferromagnets in our tests, so it is as sure as the calculated order and structure."}, "notes": ["These values belong to the calculated collinear order, which may well not be the real one, and another order would have others.", "In the calculated order, spins are opposed in all of the Co–Co pairs at 3.41 Å and in none at 3.45 Å. The real crystal's pattern can be another.", "The remaining notes are on the crystal's structure and ground state.", "r²SCAN's large moments can open a gap in a chalcogenide or pnictide of Fe, Co or Ni that is really a metal, as FeSe is, though a real gap may also be over twice as wide.", "r²SCAN can choose the wrong magnetic order, or give one to a crystal that really has none."], "caution": "The crystal's structure or ground state is in some doubt; see the notes after the results.", "values": {"is_altermagnet": false, "largest_spin_moment_within_a_sphere_μB": 2.22}, "measured": ["Measured on BaCoS2 (P4/nmm): ordered moment 3 μB (for Co, roughly, by neutron diffraction, on a powder)."], "structure": {"cell": {"a": 4.764, "b": 4.343, "c": 8.952, "beta": 90.95}, "sites": [["Ba", "2e", 0.2345, 0.25, 0.3038], ["Co", "2e", 0.2757, 0.25, 0.91], ["S", "2e", 0.2524, 0.25, 0.6548], ["S", "2e", 0.7546, 0.25, 0.9821]], "relaxed_in": "r²SCAN", "starting_structure": "a measured one from the Crystallography Open Database"}, "ground_state": {"method": "r²SCAN", "program": "dft", "energy_above_hull_meV_per_atom": 53, "magnetic_order": "antiferromagnetic"}, "notes_on_the_results": {"notes": ["It isn't an altermagnet, since a translation takes one spin's atoms to the other's, which makes the two spins' bands the same at every k-point. None of the orders that were searched is one.", "The remaining notes are on the crystal's structure and ground state.", "The crystal's relaxation began in space group Cmme with 8 atoms in the primitive cell, and didn't keep that symmetry.", "Against the structure on which the magnetic orders were first compared, the lowest one's relaxation strains the crystal by up to 6.0% and shifts atoms by up to 0.16 Å."]}}